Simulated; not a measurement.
{"formula": "V2O5", "space_group": "Pnma", "property": "point defect", "of": {"defect": "interstitial H"}, "method": {"name": "r²SCAN+rVV10 supercell at one k-point, searched from several starting structures in PBEsol, corrected for its size, and set against HSE06's band edges", "program": "VASP 6.6.1, with our DFT code for the band edges and the permittivity, and pydefect 0.10.1 for the correction", "known_error": "This sort of defect wasn't checked systematically, but donors' levels deeper than 0.1 eV were 0.4 eV from measured ones on average, and anion vacancies' 0.6 eV; formation energies were 0.5 eV off for Schottky and Frenkel pairs, nearly all in halides, and a like calculation of neutral oxygen vacancies was 0.8 eV off."}, "notes": ["Charges from +1 to −1 were calculated, in a supercell of 84 atoms whose images lie 9.8 Å apart. There, at one mean-value k-point, away from Γ, VASP relaxed eleven defect structures with PBEsol, and then, with r²SCAN+rVV10, the best at each charge that the defect held. A relaxation stops, often at its first step in the second functional, once it is predicted to gain under 4 meV more in the first or 8 meV in the second, and that gain is counted. One that runs out of steps may have up to 50 meV left. The size correction (after Kumagai and Oba) uses a static permittivity of 7 to 21 by axis.", "Only its likeliest places were calculated, so a lower one may have been missed. Only the nearest neighbours are listed, so longer bonds may be left out. In such a compound of V, HSE06's gap may be too wide as well as too narrow, and the levels' depths err with it. The edges' error also passes into the formation energies of charged states, and of those with a shallow or localised carrier.", "The remaining notes are on the crystal's structure and ground state.", "In our tests on thirteen oxides of pentavalent V, the gap in r²SCAN was from 13% narrower than the measured one to 30% wider, and more often wider."], "caution": "The crystal's structure or ground state is in some doubt; see the notes after the results.", "structure": {"cell": {"a": 9.897, "b": 3.555, "c": 9.849}, "sites": [["V", "4c", 0.0703, 0.25, 0.1064], ["V", "4c", 0.374, 0.25, 0.0168], ["O", "4c", 0.0711, 0.25, 0.5372], ["O", "4c", 0.2441, 0.25, 0.1437], ["O", "4c", 0.2882, 0.25, 0.8826], ["O", "4c", 0.4359, 0.25, 0.544], ["O", "4c", 0.4955, 0.25, 0.2523]], "relaxed_in": "r²SCAN+rVV10", "starting_structure": "a calculated one from the Materials Project"}, "values": {"host_band_gap_eV": 3.56, "stable_charges": [1, 0], "transition_levels": [{"charges": "+1/0", "above_valence_band_eV": 2.69, "below_conduction_band_eV": 0.87}], "formation_energy_with_fermi_level_at_valence_band_top_eV": {"+1": -2.41, "0": 0.29}, "formation_energy_with_fermi_level_in_mid_gap_eV": -0.63, "growth_for_these_energies": {"chemical_potentials_from_elements_at_0_K_eV": {"H": -1.19}, "in_equilibrium_with": ["solid V₃O₇ from the Materials Project", "solid H₂O from the Materials Project"]}, "unpaired_electrons": {"+1": 0, "0": 1}, "capture_of_a_carrier": {"charge_before": 0, "captures": "hole", "zero_phonon_line_eV": 2.7, "relaxation_energy_eV": 0.35, "mean_phonon_energy_meV": 96, "huang_rhys_factor": 3.6, "classical_barrier_to_nonradiative_capture_eV": 3.93, "emission_peak_if_radiative_eV": 2.35, "emission_width_at_300_K_eV": 0.44}}, "ground_state": {"method": "r²SCAN+rVV10", "program": "our DFT code", "energy_above_hull_meV_per_atom": 26, "magnetic_order": "none"}, "notes_on_the_results": {"notes": ["Aligned by the mean electrostatic potential, HSE06's valence-band top lies 0.63 eV below r²SCAN+rVV10's, and its conduction-band bottom 0.64 eV above r²SCAN+rVV10's, whose gap is 2.30 eV with the supercell's settings. Unless it is said below, a deep level stays put while those edges move, so its depth changes by that edge's shift.", "At a charge of +1, it has 1 O at 1.03 Å. At a charge of 0, with one unpaired electron and 52% of the atoms' spin on two V, it has 1 O at 1.00 Å.", "By these energies the crystal can't form from O₂ at 1000 K and 1 bar (−1.10 eV for O), so the growth that needs the least of that gas is taken, whether or not it is the best. From H₂ gas at 1000 K and 1 bar, whatever else that would form, H⁺ costs −2.88 eV with the Fermi level at the valence-band top.", "At a charge of 0 the defect can capture a hole from the valence-band top, which frees 2.70 eV. The atoms then move, by 1.0 amu^½ Å in mass-weighted distance, and give 0.35 eV to phonons, so the emission peaks at 2.35 eV. Of that relaxation, 0.23 eV is the correction for the cell's size, mostly for the ions' polarisation beyond it. The motion and its forces are only those within the cell. By the forces that set off that motion, the phonons' mean energy is 96 meV, and so the Huang–Rhys factor is 3.6. That makes the band 0.43 eV wide at half its height in the cold, and 0.44 eV at 300 K. The two states' parabolas cross 3.9 eV up, which is the classical barrier to capture without light. Any error in HSE06's gap passes into these energies. Stiff modes rule the phonons' mean energy, so the Huang–Rhys factor is a lower bound. The hole is taken from its band's edge, though by this method it first traps itself in this crystal, by 0.51 eV, which would lower the zero-phonon line by as much. In our tests in GaN, this method's emission peaks were 0.15 to 0.9 eV too low.", "Steam and hydrogen's other gaseous compounds are counted only as solids at 0 K, so in a crystal that hydrogen reduces easily the true formation energy is higher. With the Fermi level less than 2.41 eV above the valence-band top its energy is below zero, so it would form until it had pushed the Fermi level back.", "The remaining notes are on the crystal's structure and ground state.", "The crystal lies 26 meV per atom above another structure of this formula, one from our own calculations in space group P4/n."]}, "run_times": {"this_property": ["Our DFT code, r²SCAN single point (28 atoms, 32 k-points): 16 s on 4 vCPUs (AMD EPYC).", "Our DFT code, r²SCAN single point (28 atoms, 108 k-points): 9 s on 16 vCPUs (AMD EPYC).", "Our DFT code, r²SCAN single point with band energies, 3 runs (28 atoms, 32 k-points): from 8 s (bands at 30 k-points) to 13 s (bands at 67 k-points) on 16 vCPUs (AMD EPYC), summing to 29 s.", "Our DFT code, r²SCAN single point with band energies (28 atoms, 72 k-points, bands at 4 k-points): 19 s on 4 vCPUs (AMD EPYC).", "Our DFT code, HSE06 single point with band energies (28 atoms, 32 k-points, bands at 2 k-points): 3.0 min on 16 vCPUs (AMD EPYC).", "Our DFT code, r²SCAN DFPT Γ-point phonons, permittivity and Born charges with their ground state (28 atoms, 40 k-points, further k-points of its own for the field's response): 83 s on 16 vCPUs (AMD EPYC).", "pydefect, finite-size charge corrections, 13 runs: 2 to 3 s each on 4 vCPUs (Intel Xeon), summing to 31 s.", "Its runs, timed or not, include those on the perfect crystal, and any on an element, but not those behind its hull of competing phases."]}}